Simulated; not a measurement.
{"what": "Modifying a surface, as before an etch: OH replaced by Br, on hydroxylated MgO(111), with 13.1 bridging OH per nm²", "coverage": "6 exchanges in the cell, which is 6.6 per nm², or 1/2 for each (1×1) cell of the unreconstructed face", "series": "The coverage changes, through 1, 3, 6, 9 and 12 in the cell.", "method": "Plane-wave PAW DFT in our DFT code, with a smooth cutoff centred on 570 eV, a Γ-centred 2×2 mesh, a dipole correction, and Gaussian smearing of 0.02 eV, extrapolated to zero. Slabs and gases were relaxed in r²SCAN+rVV10. RPBE, rev-vdW-DF2 and HSE06 are single points on the r²SCAN+rVV10 structures and lattice, and of those only rev-vdW-DF2 has dispersion. The cell keeps the untreated lattice, so a modified layer can be strained. Energies have no zero-point, thermal or spin–orbit terms, and none is a barrier. Each slab's energy had a search for lower electronic states, spin-polarised ones included (a lighter one in HSE06). Each gas is the lowest of a few shapes, in each functional's own lowest spin, which needn't be the measured ground state.", "starting_surface": "Mg₃₆H₂₄O₄₈, over 91.5 Å². The slab was cut from the bulk crystal, with 3 layers of Mg, of which the lowest is held. Both its outer planes are of OH.", "search": "Basin hopping with short anneals, on the learned potentials PET-MAD-XS and PET-MAD-S (1.6), which have no spin, tried 14,204 structures, with the added atoms on the surface, in its bonds and beneath it. From the lowest, 200 more were tried on another learned potential. The lowest structures at a lower coverage (repeated at other sites) and with other added elements were also tried here, first on a learned potential. The surface's own atoms could move, but none was added or lost beyond the exchange, which fixes only the net composition. A structure didn't count if a molecule had come off (but for a hydride that hydrogen bonds hold), if two like added atoms had bonded, if one lay among the held atoms, or if it stood over 6 Å above the starting top. DFT calculated 16 of them and relaxed 14, with PET-MAD-S choosing the optimiser's steps. The lowest in this cell needn't be the real surface's form, nor one that it can reach.", "known_errors": "This surface's values haven't been checked against measurements. On elemental metals, r²SCAN+rVV10 overbound 14 measured adatoms by a mean 12% of their bonds (0.41 eV), and RPBE erred by 5%. Against nine measured enthalpies of reactions among main-group gases, the bare electronic energies were off by a mean 2% (0.16 eV) in r²SCAN+rVV10, 8% in RPBE, 5% in rev-vdW-DF2 and 2% in HSE06. Against four of tungsten's fluorides, which also lack spin–orbit coupling, r²SCAN+rVV10 overbound by a mean 7% (0.9 eV). Removal energies haven't been checked against measurements, and aren't etch rates. They can jump by several eV between coverages, with how well the hole heals. Of about 1,600 whose remaining atoms another calculation also reached, a fifth were over 10% lower with the rest in its lowest known form. RPBE's removal energies can be far below the others'. In one test each on Si, TiN and HfO₂, relaxing the slabs in RPBE at its own volume raised them by 1, 5 and 19% (up to 0.65 eV), which closed under a fifth of that difference. A second search, twice as hard and from another seed, ended over 0.05 eV a cell above or below the first in 3 of 78 plain overlayers, and in 33 of 76 rebuilt layers. Those 33 differed by a median 3% of the mean reaction energy (0.04 eV), and four by over 10%. On the same structures and one k-point, VASP differed from our DFT code by a mean 0.7% in both 173 reaction energies (0.01 eV) and 100 removal energies (0.03 eV). Lower structures can still have been missed. A rebuilt layer's shift of levels depends on the structure that its search ended in, which all the methods share. In 76 such layers a second search moved it by a mean 22% (0.24 eV) in r²SCAN+rVV10, and by up to 2 eV, with a change of sign. It moved 78 plain overlayers' shifts by a mean 4%, and seven of those by 0.05 to 0.5 eV.", "lowest_structure_in_r²SCAN+rVV10": "Back bonds broken in the cell, besides those of the atoms that were exchanged: 3. Added atoms that lie beneath a neighbour: 2. Atoms other than H, N, O, S and halogens that lie over 1.2 Å from the starting places that they best match: 1 Mg (up to 3.9 Å; 1 lifted by over 1.5 Å, and at most 3.4). New bonds to the starting surface's terminal groups aren't counted, though those can take part.", "reaction_energies_eV (negative is downhill)": [{"reaction": "OH(surface) + HBr(g) → Br(surface) + H₂O(g)", "mean_from_the_starting_surface": {"r²SCAN+rVV10": 0.31, "RPBE": 0.2, "rev-vdW-DF2": 0.27, "HSE06": 0.25}, "methods_on_its_sign": "they agree", "mean_from_3_to_6_in_the_cell": {"r²SCAN+rVV10": 0.73, "RPBE": 0.35, "rev-vdW-DF2": 0.6, "HSE06": 0.6}}, {"reaction": "OH(surface) + 1/2 Br₂(g) → Br(surface) + 1/2 O₂(g) + 1/2 H₂(g)", "mean_from_the_starting_surface": {"r²SCAN+rVV10": 2.27, "RPBE": 2.08, "rev-vdW-DF2": 2.25, "HSE06": 2.32}, "methods_on_its_sign": "they agree"}], "taking_off_an_atom": {"about": "The energy to take one atom of the surface into the gas, alone or with ligands from within 5 Å. PET-MAD-S ranked up to 12 unlike atoms that have enough within that reach, mostly with only their own and the nearest others, and DFT relaxed what the easiest of those left behind. That had no further search, so each value is an upper bound on its reaction's energy in this cell. A lone atom was taken from a modified site. Bonds and moves are net changes, since a like atom can drop into the hole. Only these products were tried.", "from_this_surface": [{"leaves_as": "MgBr₂(g)", "its_unpaired_electrons_in_r²SCAN+rVV10": 0, "energy_eV": {"r²SCAN+rVV10": 1.89, "RPBE": 0.9, "rev-vdW-DF2": 1.7, "HSE06": 1.36}, "methods_on_the_sign": "they agree", "bonds_cut": {"Mg–Br": 2}, "net_bonds_gained_by_the_rest": {"Mg–Br": 1}, "its_ligands": "It had 2 of its 2 ligands already.", "atoms_tried": 5, "largest_move_of_the_rest_Å": 0.45}]}, "the_modified_layer": {"about": "All in r²SCAN+rVV10, as means over each group. For the surface's own atoms, two numbers are the values before and after the modification. Bonds are judged by distance. A back bond joins two of the starting surface's atoms, other than H and terminal groups, and counts as broken once it's 25% longer or another atom has gone into it. ICOHP (more negative for a stronger covalent bond, and not a bond energy) and the bond order ICOBI come from our DFT code's own, still provisional projection, and compare only between bonds of the same elements. Bader's charges are left out where their basins are in doubt. Löwdin's depend on the projection, and show only trends. An H on an anion can lie near enough to Mg to count as bonded to it, here and in the removals, which is only a contact.", "added_atoms": [{"atoms": "2 Br, bonded to 1 Mg", "height_over_those_Å": 0.72, "Bader_charge_e": -0.81, "Löwdin_charge_e": -0.66, "Br–Mg": {"length_Å": 2.418, "ICOHP_eV": -1.8, "ICOBI": 0.3}}, {"atoms": "2 Br, bonded to 3 Mg", "height_over_those_Å": 1.97, "Bader_charge_e": -0.84, "Löwdin_charge_e": -0.61, "Br–Mg": {"length_Å": 2.651, "range_Å": [2.6, 2.74], "ICOHP_eV": -1.18, "ICOBI": 0.16}}, {"atoms": "1 Br, bonded to 4 Mg, with at least one of those over 0.6 Å above it", "height_over_those_Å": 1.2, "Bader_charge_e": -0.87, "Löwdin_charge_e": -0.61, "Br–Mg": {"length_Å": 2.753, "range_Å": [2.66, 2.89], "ICOHP_eV": -0.91, "ICOBI": 0.12}}, {"atoms": "1 Br, bonded to 1 Mg, with at least one of those over 0.6 Å above it", "height_over_those_Å": -1.98, "Bader_charge_e": -0.88, "Löwdin_charge_e": -0.66, "Br–Mg": {"length_Å": 2.58, "ICOHP_eV": -1.19, "ICOBI": 0.17}}], "lowest_and_highest_added_atom_over_the_starting_top_Å": [-0.58, 2.22], "mean_distance_to_the_nearest_like_added_atom_Å": {"Br": 3.8}, "the_surface's_atoms": [{"atoms": "7 Mg, bonded to 1 Br of the added atoms", "rise_Å": -0.02, "Bader_charge_e": [1.75, 1.74], "change_of_Löwdin_charge_e": -0.03, "back_bonds_an_atom": {"before": 6.0, "kept": 4.6, "lost_in_the_exchange": 1.4}, "kept_back_bonds": {"to": "O", "length_Å": [2.072, 2.044], "ICOHP_eV": [-1.41, -1.42], "ICOBI": [0.136, 0.145]}}, {"atoms": "1 Mg, bonded to 2 Br of the added atoms", "rise_Å": 0.0, "Bader_charge_e": [1.75, 1.73], "change_of_Löwdin_charge_e": -0.04, "back_bonds_an_atom": {"before": 6.0, "kept": 4.0, "lost_in_the_exchange": 2.0}, "kept_back_bonds": {"to": "O", "length_Å": [2.081, 2.033], "ICOHP_eV": [-1.39, -1.45], "ICOBI": [0.135, 0.153]}}, {"atoms": "1 lifted Mg, bonded to 4 Br of the added atoms", "rise_Å": 3.42, "Bader_charge_e": [1.75, 1.69], "change_of_Löwdin_charge_e": -0.09, "back_bonds_an_atom": {"before": 6.0, "kept": 0.0, "broken": 3.0, "lost_in_the_exchange": 3.0}}], "broken_back_bonds_in_the_cell": 3}, "levels_eV": {"about": "The edges are the highest filled and lowest empty levels on the mesh, from the vacuum over the top face. The whole slab's are often states of its untreated back, so the upper half's take only levels with a third or more of their weight above about the starting slab's middle, and can jump by 1 eV or more as a level crosses that share. They are a thin slab's, which may be surface states, and aren't the bulk's ionisation energy or electron affinity.", "edges": {"r²SCAN+rVV10": {"before": {"whole_slab": [-3.83, -0.58], "upper_half": [-3.83, -0.58]}, "after": {"whole_slab": [-7.47, -5.01], "upper_half": [-7.47, "none near the gap"]}}, "HSE06": {"before": {"whole_slab": [-4.51, -0.66], "upper_half": [-4.51, -0.66]}, "after": {"whole_slab": [-7.99, -5.18], "upper_half": [-7.99, "none near the gap"]}}}, "rise_of_the_vacuum_level_over_the_held_atoms'_potential": {"r²SCAN+rVV10": 4.46, "RPBE": 4.3, "rev-vdW-DF2": 4.29, "HSE06": 4.54}}, "other_structures": {"others_that_r²SCAN+rVV10_relaxed_to_within_0.01_to_0.2_eV_a_cell": 5, "some_with_other_sites_or_bonds (which needn't be the next lowest)": [{"r²SCAN+rVV10_energy_above_this_one_eV_a_cell": 0.02, "added_atoms": "3 Br bonded to 3 Mg; 2 Br bonded to 1 Mg; 1 Br bonded to 3 Mg, with at least one of those over 0.6 Å above it. Broken bonds of the surface's own: 3."}, {"r²SCAN+rVV10_energy_above_this_one_eV_a_cell": 1.51, "added_atoms": "6 Br bonded to 3 Mg. Broken bonds of the surface's own: 0."}]}, "structure": {"about": "Relaxed in r²SCAN+rVV10, in Cartesian Å, and without its 60 deepest atoms.", "cell": [[10.276, 0.0, 0.0], [-5.138, 8.899, 0.0], [0.0, 0.0, 28.0]], "added": ["Br -1.70 5.17 13.12", "Br 4.04 4.34 12.93", "Br 6.01 7.07 10.93", "Br 0.87 7.62 10.85", "Br 0.67 1.60 10.82", "Br 6.77 3.10 10.32"], "others": ["Mg 6.36 4.70 12.30", "H 3.50 3.10 10.86", "H 3.42 0.06 10.85", "H 0.74 4.50 10.84", "H -1.63 5.83 10.84", "H 3.43 5.72 10.83", "H 8.51 0.04 10.83", "O 3.47 2.98 9.91", "O 3.43 0.08 9.89", "O 0.78 4.49 9.88", "O -1.70 5.87 9.87", "O 3.44 5.82 9.87", "O 8.53 0.03 9.87", "Mg 4.22 7.37 8.92", "Mg -0.90 7.43 8.92", "Mg 1.73 3.03 8.92", "Mg 1.72 5.90 8.89", "Mg 1.74 0.02 8.88", "Mg 4.26 1.55 8.83", "Mg 9.33 1.45 8.79", "Mg 4.27 4.38 8.79", "Mg -3.33 5.80 8.79", "Mg -0.87 4.49 8.79", "Mg 6.91 0.05 8.78", "O -5.10 8.85 7.75", "O 5.19 5.90 7.74", "O 5.17 0.03 7.74", "O -0.04 2.94 7.73", "O -2.58 7.43 7.69", "O 2.51 1.49 7.68", "O 2.56 7.39 7.67", "O 0.03 5.99 7.66", "O 2.53 4.45 7.62", "O 7.76 1.39 7.58", "O 5.02 2.96 7.57", "O -2.49 4.52 7.55"]}, "run_times": ["r²SCAN+rVV10 relaxation of the starting surface in our DFT code, with other functionals' single points (108 atoms): 1,101 s on 16 vCPUs (Intel Xeon).", "r²SCAN+rVV10 relaxations of a gas in our DFT code, with other functionals' single points, 6 runs (2 to 3 atoms): 29 to 800 s each on 8 vCPUs (AMD EPYC).", "relaxations with the treatment undone, on the learned potential PET-MAD-S (1.6): 88 s on 16 vCPUs (AMD EPYC).", "HSE06 single points in our DFT code, from r²SCAN+rVV10's states (108 atoms): 706 s on 32 vCPUs (AMD EPYC 9755).", "basin hopping on the learned potentials PET-MAD-XS and PET-MAD-S (1.6), 2 runs (102 atoms): 1,194 to 1,667 s each on 16 vCPUs (AMD EPYC, Intel Xeon).", "random changes to structures, with no calculation: 7 s on 4 vCPUs (Intel Xeon).", "relaxations with a learned potential, and not DFT, 3 runs (102 atoms): 1 to 15 s each on one shared H100.", "r²SCAN+rVV10 relaxations of a coverage's candidates in our DFT code, with other functionals' single points (102 atoms): 2,949 s on 16 vCPUs (Intel Xeon).", "r²SCAN+rVV10 relaxations of the surfaces that products leave behind, in our DFT code, with other functionals' single points (99 atoms): 249 s on 16 vCPUs (AMD EPYC).", "HSE06 single points in our DFT code, from r²SCAN+rVV10's states (102 atoms): 51 s on one H100."]}